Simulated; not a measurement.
{"formula": "ZnTiF6", "space_group": "R-3", "property": "point defect", "of": {"defect": "interstitial Ti"}, "method": {"name": "r²SCAN supercell at one k-point, searched from several starting structures in PBEsol, corrected for its size, and set against HSE06's band edges", "program": "VASP 6.6.1, with our DFT code for the band edges and the permittivity, and pydefect 0.10.1 for the correction"}, "notes": ["Charges from +4 to 0 were calculated, in a supercell of 64 atoms whose images lie 10.3 Å apart. There, at one mean-value k-point, away from Γ, VASP relaxed 15 defect structures with PBEsol, and then, with r²SCAN, the best at each charge that the defect held. A relaxation stops, often at its first step in the second functional, once it is predicted to gain under 4 meV more in the first or 8 meV in the second, and that gain is counted. One that runs out of steps may have up to 50 meV left. The size correction (after Kumagai and Oba) uses a static permittivity of 8.3 to 9.2 by axis.", "The remaining notes are on the crystal's structure and ground state.", "The gap of a halide in r²SCAN is typically 25 to 35% too narrow, by our tests."], "structure": {"cell": {"a": 5.147, "c": 13.513}, "sites": [["Zn", "3a", 0, 0, 0], ["Ti", "3b", 0, 0, 0.5], ["F", "18f", 0.0135, 0.4004, 0.2468]], "relaxed_in": "r²SCAN", "starting_structure": "a calculated one from the Materials Project"}, "values": {"host_band_gap_eV": 6.54, "stable_charges": [4, 3, 2, 1, 0], "further_charges_may_be_stable": true, "transition_levels": [{"charges": "+4/+3", "above_valence_band_eV": 3.08, "below_conduction_band_eV": 3.47}, {"charges": "+3/+2", "above_valence_band_eV": 4.27, "below_conduction_band_eV": 2.27}, {"charges": "+2/+1", "above_valence_band_eV": 5.29, "below_conduction_band_eV": 1.25}, {"charges": "+1/0", "above_valence_band_eV": 6.29, "below_conduction_band_eV": 0.25, "kind": "probably a shallow donor"}], "formation_energy_with_fermi_level_at_valence_band_top_eV": {"+4": -15.99, "+3": -12.92, "+2": -8.65, "+1": -3.36, "0": 2.93}, "formation_energy_with_fermi_level_in_mid_gap_eV": -3.1, "growth_for_these_energies": {"favours_the_defect": "most", "chemical_potentials_from_elements_at_0_K_eV": {"Ti": -2.92}, "in_equilibrium_with": ["elemental Zn", "solid TiF₃ from the Materials Project"]}, "opposite_growth": {"chemical_potentials_from_elements_at_0_K_eV": {"Ti": -14.14}, "in_equilibrium_with": ["F₂ gas at 1000 K and 1 bar", "solid ZnF₂ from the Materials Project"], "adds_to_formation_energy_eV": 11.22}, "unpaired_electrons": {"+4": 0, "+3": 1, "+2": 2, "+1": null, "0": 2}, "capture_of_a_carrier": {"charge_before": 4, "captures": "electron", "zero_phonon_line_eV": 3.47, "relaxation_energy_eV": 1.17, "mean_phonon_energy_meV": 52, "huang_rhys_factor": 22.4, "classical_barrier_to_nonradiative_capture_eV": 1.13, "emission_peak_if_radiative_eV": 2.3, "emission_width_at_300_K_eV": 0.66}}, "ground_state": {"method": "r²SCAN", "program": "our DFT code", "energy_above_hull_meV_per_atom": 0, "magnetic_order": "none"}, "notes_on_the_results": {"notes": ["Aligned by the mean electrostatic potential, HSE06's valence-band top lies 1.31 eV below r²SCAN's, and its conduction-band bottom 0.67 eV above r²SCAN's, whose gap is 4.56 eV with the supercell's settings. Unless it is said below, a deep level stays put while those edges move, so its depth changes by that edge's shift.", "At a charge of 0 the electron has a wide orbital made of the band's own states, so that electron's energy is counted from the conduction-band bottom, and moves with it from r²SCAN to HSE06.", "At a charge of +4, it has 6 F at 1.84 to 1.97 Å. At a charge of +3, with one unpaired electron and 77% of the atoms' spin on one Ti, it has 6 F at 1.94 to 2.01 Å. At a charge of +2, with two unpaired electrons and 91% of the atoms' spin on two Ti, it has 6 F at 2.00 to 2.04 Å. At a charge of +1, with three unpaired electrons and 61% of the atoms' spin on two Ti, it has 6 F at 2.00 to 2.05 Å. At a charge of 0, with two unpaired electrons and 86% of the atoms' spin on five Ti, it has 6 F at 2.00 to 2.03 Å.", "From its element at 0 K, whatever else that would form, it costs 2.92 eV less.", "At a charge of +4 the defect can capture an electron from the conduction-band bottom, which frees 3.47 eV. The atoms then move, by 2.2 amu^½ Å in mass-weighted distance, and give 1.17 eV to phonons, so the emission peaks at 2.30 eV. Of that relaxation, 0.40 eV is the correction for the cell's size, mostly for the ions' polarisation beyond it. The motion and its forces are only those within the cell. By the forces that set off that motion, the phonons' mean energy is 52 meV, and so the Huang–Rhys factor is 22. That makes the band 0.58 eV wide at half its height in the cold, and 0.66 eV at 300 K. The two states' parabolas cross 1.1 eV up, which is the classical barrier to capture without light. Any error in HSE06's gap passes into these energies. Stiff modes rule the phonons' mean energy, so the Huang–Rhys factor is a lower bound. This isn't the light of a transition within Ti's own d or f shells, which wasn't calculated. The electron is taken from its band's edge, though by this method it first traps itself in this crystal, by 1.21 eV, which would lower the zero-phonon line by as much. In our tests in GaN, this method's emission peaks were 0.15 to 0.9 eV too low.", "Where Ti has a partly filled d or f shell, its levels are less sure, since r²SCAN misplaces such a shell. The spin isn't settled, since with one unpaired electron the charge of +1 lies only about 0.06 eV higher than with three. No run was made at a negative charge, since the search stops where PBEsol shows no level of the defect's own for more electrons, so such a state isn't ruled out.", "F₂ is taken as no richer than at 1000 K and 1 bar, and all else is at 0 K. With the Fermi level less than 4.32 eV above the valence-band top its energy is below zero, so it would form until it had pushed the Fermi level back.", "The level (+1/0) is probably shallow, since nearly all of its depth is the correction for the cell's size. The size correction reaches 3.7 eV, so the energy at a charge of +4 and +3 is less sure. Each charge's spin was chosen at a k-point that splits degenerate levels, and in PBEsol unless another came close there, so a higher one may be the true one. Only its likeliest places were calculated, so a lower one may have been missed. Only the nearest neighbours are listed, so longer bonds may be left out. HSE06 often makes so wide a gap too narrow, by a few tenths of an eV or, in the widest, by over 2 eV, so levels may lie further from one edge or both than is given, and one just inside the true gap may be missed. The edges' error also passes into the formation energies of charged states, and of those with a shallow or localised carrier.", "The remaining notes are on the crystal's structure and ground state.", "An estimate puts this formula's other structure higher. It rests on a stored DFT result in ABINIT's r²SCAN, shifted by a fit to the scale of our DFT code's r²SCAN. Only the shift depends on a structure that a learned potential relaxed."], "on_the_method": {"known_error": "This sort of defect wasn't checked systematically, but donors' levels deeper than 0.1 eV were 0.4 eV from measured ones on average, and anion vacancies' 0.6 eV; formation energies were 0.5 eV off for Schottky and Frenkel pairs, nearly all in halides, and a like calculation of neutral oxygen vacancies was 0.8 eV off."}}, "run_times": {"this_property": ["Our DFT code, r²SCAN single point (8 atoms, 98 k-points): 4 s on 4 vCPUs (AMD EPYC).", "Our DFT code, HSE06 single point (8 atoms, 4×4×4 k-mesh): 8 s on 16 vCPUs (AMD EPYC).", "Our DFT code, r²SCAN single point with band energies (8 atoms, 6×6×6 k-mesh, bands at 4 k-points): 6 s on 4 vCPUs (Intel Xeon).", "Our DFT code, r²SCAN DFPT Γ-point phonons, permittivity and Born charges with their ground state (8 atoms, 98 k-points, further k-points of its own for the field's response): 15 s on 16 vCPUs (AMD EPYC).", "pydefect, finite-size charge corrections, 20 runs: 2 to 3 s each on 4 vCPUs, summing to 42 s.", "Its runs, timed or not, include those on the perfect crystal, and any on an element, but not those behind its hull of competing phases."]}}